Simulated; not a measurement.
{"formula": "La8NiRh2C", "space_group": "P2/m", "property": "Bader charges", "method": {"name": "r²SCAN, with Bader's analysis of the density", "program": "our DFT code", "known_error": "In our tests on over 100 crystals, our DFT code's and VASP's mean charges of an element differed by 0.01 e in the median, and by about 0.3 e at most, in perchlorates, where our DFT code's match a calculation with all the electrons."}, "notes": ["Sites are numbered by element in the order of the structure's list, and are given only where an element's atoms differ by 0.05 e or more.", "A Bader charge is not an oxidation state: in a salt it's usually smaller, and in an alloy it also counts how the atoms share the space.", "Our own script averages the atoms' charges, and gives any maximum of the density on a bond between two like atoms of a non-metal or metalloid to those atoms.", "Electrons between the atoms, as in an electride, count as an atom's unless the density has a maximum there."], "values": {"mean_charges_e": {"La": 0.96, "Ni": -1.78, "Rh": -1.94, "C": -2.06}, "charges_of_unlike_sites_e": {"La1": 0.93, "La2": 0.84, "La3": 1.04}, "mean_basin_volumes_Å3": {"La": 31.4, "Ni": 31.5, "Rh": 34.0, "C": 19.6}}, "structure": {"cell": {"a": 6.624, "b": 8.352, "c": 6.696, "beta": 91.41}, "sites": [["La", "2m", 0.2768, 0, 0.325], ["La", "2n", 0.2661, 0.5, 0.3051], ["La", "4o", 0.2136, 0.2704, 0.8332], ["Ni", "1a", 0, 0, 0], ["Rh", "2l", 0.5, 0.251, 0.5], ["C", "1b", 0, 0.5, 0]], "relaxed_in": "r²SCAN", "starting_structure": "a calculated one from the Alexandria database"}, "ground_state": {"method": "r²SCAN", "program": "our DFT code", "energy_above_hull_meV_per_atom": 86, "magnetic_order": "none"}, "run_times": {"this_property": ["Our DFT code, r²SCAN single point with Bader charges (12 atoms, 240 k-points): 39 s on 16 vCPUs (Intel Xeon)."]}}